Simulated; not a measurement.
{"formula": "Sr2(PO4)I", "space_group": "P2_1/c", "property": "electric field gradients and quadrupole couplings", "method": {"name": "r²SCAN", "program": "dft", "known_error": "In our tests on 74 crystals, 83 quadrupole couplings of various elements lay typically 10% from the measured ones, and within 25% four times in five, though small ones can be far off."}, "notes": ["The gradients are for atoms at rest. Vzz is the tensor's principal value of largest size. A coupling is the size of eQVzz/h, for the isotope's tabulated quadrupole moment Q (Stone, IAEA, INDC(NDS)-0833, 2021). A site's number counts its element's sites in the structure's order.", "Spin–orbit coupling is left out, which can move the gradients at and beside I. In our tests it moved some heavy elements' by next to nothing, and Bi's in Bi₂Se₃ by over half.", "The remaining notes are on the crystal's structure and ground state.", "The gap in r²SCAN is typically 20 to 30% too narrow, by our tests.", "With spin–orbit coupling a gap in r²SCAN is usually too narrow, so it needn't be nearer the real one than the gap without."], "caution": "Some of these results are doubtful; see the notes after them.", "values": {"sites": {"Sr1": {"Vzz_1e21_V_per_m2": 6.65, "asymmetry": 0.27, "isotope": "87Sr", "quadrupole_coupling_size_MHz": 49.0, "highest_NQR_line_MHz": 8.12}, "Sr2": {"Vzz_1e21_V_per_m2": 4.41, "asymmetry": 0.84, "isotope": "87Sr", "quadrupole_coupling_size_MHz": 32.5, "highest_NQR_line_MHz": 5.1}, "P": {"Vzz_1e21_V_per_m2": -0.89, "asymmetry": 0.26}, "O1": {"Vzz_1e21_V_per_m2": 7.5, "asymmetry": 0.04, "isotope": "17O", "quadrupole_coupling_size_MHz": 4.64, "highest_NQR_line_MHz": 1.39}, "O2": {"Vzz_1e21_V_per_m2": 7.3, "asymmetry": 0.16, "isotope": "17O", "quadrupole_coupling_size_MHz": 4.52, "highest_NQR_line_MHz": 1.35}, "O3": {"Vzz_1e21_V_per_m2": 7.68, "asymmetry": 0.01, "isotope": "17O", "quadrupole_coupling_size_MHz": 4.76, "highest_NQR_line_MHz": 1.43}, "O4": {"Vzz_1e21_V_per_m2": 7.55, "asymmetry": 0.19, "isotope": "17O", "quadrupole_coupling_size_MHz": 4.68, "highest_NQR_line_MHz": 1.39}, "I": {"Vzz_1e21_V_per_m2": -3.49, "asymmetry": 0.88, "Vzz_axis": "at 42° to its shortest bond (to Sr)", "isotope": "127I", "quadrupole_coupling_size_MHz": 58.1, "highest_NQR_line_MHz": 15.7}}}, "structure": {"cell": {"a": 9.157, "b": 8.93, "c": 8.436, "beta": 112.09}, "sites": [["Sr", "4e", 0.1475, 0.1954, 0.0381], ["Sr", "4e", 0.2463, 0.6718, 0.9495], ["P", "4e", 0.0415, 0.5531, 0.2417], ["O", "4e", 0.0684, 0.1121, 0.7113], ["O", "4e", 0.1039, 0.5824, 0.4365], ["O", "4e", 0.1238, 0.6656, 0.1646], ["O", "4e", 0.139, 0.0825, 0.3346], ["I", "4e", 0.4912, 0.0998, 0.743]], "relaxed_in": "r²SCAN", "starting_structure": "a calculated one from the Materials Project"}, "ground_state": {"method": "r²SCAN", "program": "dft", "energy_above_hull_meV_per_atom": 0, "magnetic_order": "none"}, "notes_on_the_results": {"notes": ["By Löwdin's projections, I's p orbital along the axis of Vzz holds 1.82 electrons, and the two across it 1.78 each on average. These counts move charge from anions to cations, so they compare only between sites with like neighbours, and to about 0.03 electron. In our tests an imbalance of under 0.2 electron followed the gradient poorly.", "Where the asymmetry is near 1, Vzz's sign and axis say little.", "The remaining notes are on the crystal's structure and ground state.", "The ground state's band edges weren't searched for again with spin–orbit coupling, so its gap with that may be too wide."]}, "run_times": {"this_property": ["r²SCAN single point with electric field gradients (32 atoms, 72 k-points): 11 s on 16 vCPUs (AMD EPYC).", "r²SCAN single point (32 atoms, 72 k-points): 34 s on 16 vCPUs (AMD EPYC).", "Together these used 12 vCPU-minutes."]}}